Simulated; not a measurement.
{"formula": "BaPrCuTe3", "space_group": "Cmcm", "property": "Bader charges", "method": {"name": "r²SCAN+rVV10, with Bader's analysis of the density", "program": "our DFT code", "known_error": "In our tests on ten compounds of lanthanides with 4f in the core, our DFT code's charge on the lanthanide was 0.03 to 0.08 e higher than VASP's, and no other element's differed by more."}, "notes": ["A Bader charge is not an oxidation state: in a salt it's usually smaller, and in an alloy it also counts how the atoms share the space.", "Our own script averages the atoms' charges, and gives any maximum of the density on a bond between two like atoms of a non-metal or metalloid to those atoms.", "The values leave out spin–orbit coupling.", "The remaining notes are on the crystal's structure and ground state.", "Pr is calculated as trivalent, with its 4f electrons held in the core, so their moment and levels are left out. Its PAW file is pslibrary's, regenerated with an added f projector that was set by agreement with VASP.", "r²SCAN+rVV10 puts Cu's and Ag's filled d levels too high, so such a compound's gap is typically 0.6 to 1.1 eV too narrow, and can close.", "With spin–orbit coupling a gap in r²SCAN+rVV10 is usually too narrow, so it needn't be nearer the real one than the gap without.", "The ground state's values with spin–orbit coupling are our DFT code's without it, plus the changes that VASP finds in r²SCAN, since our DFT code can't add it with our PAW files that hold 4f electrons in the core."], "caution": "The crystal's structure or ground state is in some doubt; see the notes after the results.", "structure": {"cell": {"a": 4.486, "b": 14.842, "c": 11.722}, "sites": [["Ba", "4c", 0, 0.2522, 0.25], ["Pr", "4a", 0, 0, 0], ["Cu", "4c", 0, 0.5332, 0.25], ["Te", "4c", 0, 0.9294, 0.25], ["Te", "8f", 0, 0.3589, 0.5695]], "relaxed_in": "r²SCAN+rVV10", "starting_structure": "a calculated one from the Materials Project"}, "values": {"mean_charges_e": {"Ba": 1.42, "Pr": 1.75, "Cu": 0.16, "Te": -1.11}, "mean_basin_volumes_Å3": {"Ba": 28.5, "Pr": 21.4, "Cu": 16.9, "Te": 42.8}}, "ground_state": {"method": "r²SCAN+rVV10", "program": "our DFT code", "energy_above_hull_meV_per_atom": 0, "magnetic_order_without_4f_moments": "none"}, "notes_on_the_results": {"notes": ["The remaining notes are on the crystal's structure and ground state.", "The ground state's band edges weren't searched for again with spin–orbit coupling, so its gap with that may be too wide."]}, "run_times": {"this_property": ["Our DFT code, r²SCAN+rVV10 single point with Bader charges (12 atoms, 120 k-points): 97 s on 4 vCPUs (Intel Xeon)."]}}